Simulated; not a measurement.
{"formula": "SnTe", "space_group": "Fm-3m", "property": "relaxed structure and ground state", "method": {"name": "HSEsol", "program": "dft", "in_general": "The crystal is relaxed with density functional theory in a plane-wave PAW code, using HSEsol, a hybrid of PBEsol with a quarter of exact exchange at short range, with spin. DFT starts from a learned potential's guess (PET-MAD or PET-OMat) where that lies near the starting structure, and from the starting structure too where the guess goes far. A few collinear magnetic orders are tried wherever a moment survives, and the relaxation keeps the starting symmetry unless such an order lowers it. All this is at 0 K, for perfectly ordered crystals, without zero-point energy, spin–orbit coupling, a Hubbard U or long-range dispersion forces. Here r²SCAN relaxes each crystal first and searches its magnetic orders. HSEsol then relaxes it again on a coarser k-mesh, and its energy is corrected to the usual mesh by the change that r²SCAN shows between the two. In HSE06, where we tested it, that leaves an error of about 2 meV per atom in an insulator, and up to 20 in a metal. Where both functionals give a crystal no moments and a gap of over 0.15 eV, and r²SCAN shows that the coarser mesh displaces its structure, that is corrected in the same way.", "caveats": ["Spin–orbit coupling, which is left out, may narrow or close this gap. In our tests on 257 tellurides, pooled over methods from PBE and r²SCAN to hybrids and G₀W₀, it took 0.2 eV off the gap in the median, and up to 0.6.", "HSEsol keeps HSE06's screening length, which HSE06's authors chose partly by its agreement with 13 solids' measured band gaps, and this crystal may have been among them."]}, "structure": {"cell": {"a": 6.285}, "sites": [["Sn", "4a", 0, 0, 0], ["Te", "4b", 0.5, 0.5, 0.5]], "relaxed_in": "HSEsol", "starting_structure": "a measured one from the Crystallography Open Database", "before_relaxation": {"space_group": "Fm-3m", "cell": {"a": 6.32}, "sites": [["Sn", "4a", 0, 0, 0], ["Te", "4b", 0.5, 0.5, 0.5]]}}, "values": {"volume_Å3_per_atom": 31.03, "density_g_per_cm3": 6.59, "formation_energy_eV_per_atom": -0.279, "band_gap_eV": 0.07, "least_direct_gap_eV": 0.07, "magnetic_order": "none"}, "measured": ["Measured at an unlisted temperature: a = 6.320 Å (Russian Journal of Inorganic Chemistry 31, 729, 1986; COD 4031692). The relaxed volume is 1.6% smaller."], "notes_on_the_results": {"notes": ["Relaxed SnTe: space group Fm-3m, 2 atoms in the primitive cell, 31.03 Å³ per atom, 6.59 g/cm³", "Neighbours: Sn has 6 Te at 3.14 Å [SnTe₆ octahedron]. Te has 6 Sn at 3.14 Å.", "Formation energy: −0.279 eV per atom, from grey Sn (space group Fd-3m) and trigonal Te (space group P3_121).", "Magnetism: no moments.", "r²SCAN had relaxed the crystal to 32.30 Å³ per atom.", "Band gap (HSEsol): 0.07 eV, direct, at L. Spin–orbit coupling, which is left out, may narrow or close this gap. In our tests on 257 tellurides, pooled over methods from PBE and r²SCAN to hybrids and G₀W₀, it took 0.2 eV off the gap in the median, and up to 0.6. On this structure r²SCAN has no gap."]}, "run_times": {"this_calculation": ["r²SCAN single point, 4 runs (2 atoms): from 2 s (5×5×5 k-mesh, spin-polarised) to 3 s (5×5×5 k-mesh) on 4 vCPUs (Intel Xeon), summing to 9 s.", "r²SCAN relaxation (2 atoms, 7×7×7 k-mesh, 4 steps): 4 s on 4 vCPUs (Intel Xeon).", "HSEsol relaxation (2 atoms, 5×5×5 k-mesh, 4 steps): 14 s on 16 vCPUs (Intel Xeon).", "r²SCAN single point with band energies, 3 runs (2 atoms, 7×7×7 k-mesh): from 1 s (bands at 21 k-points) to 6 s (bands at 73 k-points) on 4 vCPUs (Intel Xeon), summing to 12 s.", "HSEsol single point with band energies, 4 runs (2 atoms, 6×6×6 k-mesh): from 9 s (bands at 2 k-points) to 1.7 min (bands at 3 k-points) on 16 vCPUs (Intel Xeon), summing to 3.5 min.", "Together these used 61 vCPU-minutes."]}}